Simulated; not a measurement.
{"material": "perovskite SrTiO₃ with 4 Ba for Sr in 8 formula units, with its cations in a quasi-random order, as a (110) film clamped to the lattice of SrRuO₃", "wanted": "its permittivity, soft modes and gap, as a capacitor's dielectric", "series": ["perovskite SrTiO₃ with 4 Ba for Sr in 8 formula units, with its cations in a quasi-random order, as a (hkl) film clamped to the lattice of SrRuO₃: the film's plane changes", "perovskite SrTiO₃ with n times 1 Ba for Sr, with its cations in a quasi-random order, as a (110) film clamped to the lattice of SrRuO₃: the share changes", "perovskite SrTiO₃ with 4 M for Sr in 8 formula units, with its cations in a quasi-random order, as a (110) film clamped to the lattice of SrRuO₃: M changes"], "method": "Plane-wave PAW DFT in VASP 6.6.1 (a patched build, r10), at 0 K and without spin, in a neutral periodic cell, Sr₄Ba₄Ti₈O₂₄. It has a cutoff of 600 eV, mostly the GW potentials, a correction for Pulay stress, and 8 k-points, moved a quarter of a step off Γ. Its cations' order is the one in that cell whose pair correlations are nearest to a random alloy's. The learned potential PET-MAD searched for distortions from 33 shaken starts, and PBEsol relaxed its lowest minimum. As the cell repeats, its added Ba atoms form an endless network of sites under 4 Å apart. Each functional relaxed the atoms and the lattice itself, and went on downhill wherever a vibration at Γ was unstable, alone or with a strain, whose stiffness was taken from the learned potential. So only distortions with this cell's period were tried. The film is a bulk cell with no surfaces, which can stretch and shear out of its plane. Its strain is counted from the stress-free cell's lattice in the same functional, made cubic at its own volume, and is positive in tension. The electrode gives only its lattice, which is relaxed in that functional without spin. The misfit is between the two crystals' lattices, each averaged to its ideal phase's symmetry. Force constants are by central differences: along all 117 directions in PBEsol, and along the soft and polar ones (18 in r²SCAN+rVV10 and 17 in the LDA) in the others, with PBEsol's between the rest. Optical permittivities and Born charges are by perturbation theory, which VASP doesn't have for meta-GGAs. So each permittivity that is labelled r²SCAN+rVV10 has that functional's structure and forces, but PBEsol's optical part and Born charges on that structure. For fields of 1 MV/cm, the atoms are relaxed at fixed strain under the field's forces on their zero-field Born charges, with the symmetry that the field leaves. Gaps are on a finer mesh through Γ. A hybrid's is for the r²SCAN+rVV10 structure, as PBEsol's gap there plus the hybrid's change from it on a coarse mesh. The dielectric-dependent hybrid is PBE0 with its share of exact exchange set to 1 over PBEsol's mean optical permittivity there.", "definitions": "Permittivities are relative and at fixed strain, for one domain with classical ions at 0 K, and have no part from moving walls, hopping defects or carriers. a, b and c are the conventional axes of the ideal perovskite structure, as this cell deforms them. Where it shears them, values along a, b and c are along the three perpendicular directions that lie nearest to them. A mean is a third of the trace. A numerical range is for every force constant being 0.1 eV/Å² stiffer or softer, and a permittivity is given as over a value where a direction that carries a dipole is too flat to resolve. The permittivity between two fields is the change in electric displacement over the change in field, each applied to the relaxed cell. An axis's soft mode is the lowest transverse vibration that gives at least a tenth of the ions' permittivity along it, or else the one that gives most. Where several give about a tenth, a slight change in the forces can change which that is. Even with no strain, a film's plane can split equal vibrations, and so their share. A negative frequency is an imaginary one. A polar distortion is one that allows a polarisation which the ions on their ideal sites wouldn't, and may be only a dopant's off-centring. Shifts are from the nearest ideal sites, less the anions' mean shift. Their polarisation has no part from the electrons, and includes that of the atoms that move around a dopant or vacancy, which isn't ferroelectricity. Space groups hold within 0.012 Å, and coordinations are Hoppe's effective ones. A cell's framework is the bonds of the cations on Ti's sites, up to 1.3 times each one's mean length. The cell counts as its phase while it keeps most of the ideal framework's bonds, gains few others, and keeps roughly its shape, so it may be tilted, distorted, or rebuilt around a dopant.", "known_errors": ["Against measurements, where the first method is judged by marks that were set beforehand. In these checks alone, a cell with any polar distortion counts as having a 1/ε of 0, since none of the measured crystals is ferroelectric.", "1/ε of titanates and KTaO₃ at room temperature, in r²SCAN+rVV10, PBEsol and the LDA: 5 values are off by a mean 46%, 61% and 32%, or with signs −43%, −61% and −12% (mark 20%). That misses. Scored again afterwards, with each polar cell's own permittivity: 5 values are off by a mean 36%, 42% and 32%, or with signs −33%, −41% and −12%.", "1/ε of rutile, titanates and BaZrO₃ under 50 K, in r²SCAN+rVV10, PBEsol and the LDA: 6 values are off by a mean 32%, 49% and 31%, or with signs −27%, −49% and −2.7% (mark 20%). That misses.", "1/ε between undoped oxides or their axes, in r²SCAN+rVV10, PBEsol and the LDA: 20 changes are off by 23%, 24% and 26% of their mean size (mark 50%); the sign is right in 20, 20 and 20 of 20 (mark 80%). That passes. Scored again afterwards, with each polar cell's own permittivity: 20 changes are off by 24%, 26% and 26% of their mean size; the sign is right in 20, 19 and 20 of 20.", "1/ε with doping or alloying, in rutile, perovskites and MgO, where Al in rutile has only a sign, in r²SCAN+rVV10, PBEsol and the LDA: 7 changes are off by 132%, 122% and 136% of their mean size (mark 50%); the sign is right in 8, 5 and 7 of 10 (mark 80%). That misses. Scored again afterwards, with each polar cell's own permittivity: 7 changes are off by 62%, 72% and 63% of their mean size; the sign is right in 8, 6 and 7 of 10.", "Whether a crystal, alloy or strained film is ferroelectric when cold, in r²SCAN+rVV10, PBEsol and the LDA: it's right in 17, 15 and 17 of 19 (mark 80%). That passes.", "Anatase's soft mode under strain, with no measurement on strained rutile, in r²SCAN+rVV10, PBEsol and the LDA: 3 changes are off by 113%, 121% and 62% of their mean size (mark 50%); the sign is right in 3, 3 and 3 of 3 (mark 100%). That misses.", "SrTiO₃'s permittivity between ±1 MV/cm at room temperature, from a fit that is probably extrapolated, and which of two directions in rutile a field lowers more, in r²SCAN+rVV10, PBEsol and the LDA: 1 value is off by 39%, 54% and 17%, or with signs 39%, 54% and 17% (mark 30%); the sign is right in 1, 1 and 1 of 1 (mark 100%). That misses.", "Undoped oxides' soft modes at room temperature, in r²SCAN+rVV10, PBEsol and the LDA: 11 values are off by a mean 17%, 27% and 15%, or with signs −14%, −27% and −9% (mark 15%). That misses.", "Lattice constants from rutile to RuO₂, IrO₂ and SnO₂, in r²SCAN+rVV10, PBEsol and the LDA: 6 changes are off by 10%, 17% and 16% of their mean size (mark 20%); the sign is right in 6, 6 and 6 of 6 (mark 100%). That passes.", "Undoped oxides' lattice constants at room temperature, in r²SCAN+rVV10, PBEsol and the LDA: 12 values are off by a mean 0.2%, 0.3% and 1.2%, or with signs −0.2%, −0.3% and −1.2% (mark 0.5%). That passes.", "Undoped oxides' optical permittivity, which for the first method is PBEsol's on its structure, in r²SCAN+rVV10, PBEsol and the LDA: 7 values are off by a mean 15%, 16% and 15%, or with signs 15%, 16% and 15% (mark 10%). That misses.", "Undoped oxides' gaps, mostly optical ones, in HSE06, the dielectric-dependent hybrid, r²SCAN+rVV10, PBEsol and the LDA: 18 values are off by a mean 8%, 6%, 29%, 42% and 40%, or with signs −2.6%, 3.0%, −29%, −42% and −40% (mark 10%); 11 changes are off by 38%, 20%, 38%, 48% and 43% of their mean size (mark 50%); the sign is right in 10, 11, 10, 9 and 10 of 11 (mark 80%). That passes.", "Undoped SrTiO₃ is slightly ferroelectric here in r²SCAN+rVV10 and PBEsol, but not in the LDA, so a change that undoes this can raise its permittivity. The real crystal isn't polar even when cold, because of its ions' quantum motion, which is left out here.", "A ferroelectric cell's permittivity is that of one frozen domain. So a dopant or strain that makes it more polar can lower it here, and yet raise it at room temperature, by bringing the Curie point nearer. No such permittivity has a check against measurements.", "A finer k-mesh moved a soft mode's force constant by up to 0.1 eV/Å² in rutile, anatase and SrTiO₃, which is about 3% of a permittivity of 100, and 30% of one of 1,000. Equivalent axes can differ by as much. Four cases were repeated whole on finer meshes, which moved their gaps by under 1%.", "In the first 63 repeats in Quantum ESPRESSO, with other potentials, PBEsol's 1/ε differed by a median 3%. Soft crystals differed more: KTaO₃'s permittivity was about 330 here and 2,500 there, and BaO's 109 and 75.", "A doped cell is one arrangement, and not an average over them. So the arrangement, and the cell's shape, can decide the sign of a change, and of a trend with the share.", "The learned potential slightly favours polar forms. Of the first 135 cells that were searched again from another seed, two ended lower, by 1 and 4 meV per formula unit. "], "doubts": ["Some of these results are doubtful; see the notes after them."], "static_permittivity_normal_to_the_film": {"r²SCAN+rVV10": 67.9, "PBEsol": 70.0, "LDA": 149}, "static_permittivity_along_a_b_c": {"r²SCAN+rVV10": [82.4, 82.4, 540], "PBEsol": [83.4, 83.4, 540], "LDA": [166, 166, 288]}, "mean_static_permittivity": {"r²SCAN+rVV10": 234, "PBEsol": 234, "LDA": 207}, "principal_static_permittivities": {"r²SCAN+rVV10": [67.9, 96.8, 540], "PBEsol": [69.1, 96.9, 540], "LDA": [149, 182, 288]}, "optical_permittivity_along_a_b_c": {"PBEsol on the r²SCAN+rVV10 structure": [6.1, 6.1, 6.38], "PBEsol": [6.08, 6.08, 6.36], "LDA": [6.32, 6.32, 6.49]}, "normal to the film": {"static_permittivity's_numerical_range": {"r²SCAN+rVV10": [66.1, 69.8], "PBEsol": [67.8, 72.3], "LDA": [141, 159]}, "permittivity_between_fields_of_±1_MV_per_cm": {"r²SCAN+rVV10": 349, "PBEsol": 363, "LDA": 304}, "polarisation_gained_in_each_field_uC_per_cm2": {"r²SCAN+rVV10": [56.61, 4.99], "PBEsol": [59.0, 5.15], "LDA": [45.32, 8.29]}, "energy_stored_in_each_field_J_per_cm3": {"r²SCAN+rVV10": [2.37, 2.36], "PBEsol": [2.28, 2.45], "LDA": [3.89, 3.6]}}, "soft_mode_along_a_b_c_per_cm": {"r²SCAN+rVV10": [158, 158, 68], "PBEsol": [149, 149, 66], "LDA": [95, 95, 86]}, "its_share_of_the_ions'_permittivity": {"r²SCAN+rVV10": [0.23, 0.23, 0.96], "PBEsol": [0.11, 0.11, 0.93], "LDA": [0.13, 0.13, 0.71]}, "the_cell's_lowest_and_highest_optical_vibration_per_cm": {"PBEsol": [66, 810]}, "gap_eV": {"r²SCAN+rVV10": 2.37, "PBEsol": 1.98, "LDA": 1.87, "HSE06": 3.48, "dielectric-dependent hybrid": 3.41}, "dielectric-dependent_hybrid's_share_of_exact_exchange": 0.161, "space_group": {"r²SCAN+rVV10": "Ama2, with a polar distortion", "PBEsol": "Cc, with a polar distortion", "LDA": "Ama2, with a polar distortion"}, "a_b_c_A": {"r²SCAN+rVV10": [3.944, 3.944, 3.91], "PBEsol": [3.936, 3.936, 3.9], "LDA": [3.896, 3.896, 3.864]}, "angles_deg": {"r²SCAN+rVV10": [90.0, 90.0, 89.0], "PBEsol": [90.0, 90.0, 89.0], "LDA": [90.0, 90.0, 89.1]}, "volume_per_formula_unit_A3": {"r²SCAN+rVV10": 60.82, "PBEsol": 60.41, "LDA": 58.64}, "mean_polar_shift_of_Ti_along_a_b_c_A": {"r²SCAN+rVV10": [-0.082, -0.082, 0.0], "PBEsol": [-0.085, -0.085, 0.008], "LDA": [-0.054, -0.054, 0.0]}, "polarisation_of_the_ions'_shifts_by_formal_charges_uC_per_cm2": {"r²SCAN+rVV10": 16.3, "PBEsol": 17.3, "LDA": 11.4}, "mean_angle_at_the_anions_that_join_octahedra_deg": {"r²SCAN+rVV10": 174.7, "PBEsol": 174.4, "LDA": 176.2}, "as_a_film": {"normal_along_a_b_c": [0.71, 0.71, 0.0], "electrode's_a_A": {"r²SCAN+rVV10": [3.91], "PBEsol": [3.9], "LDA": [3.864]}, "strain_of_a_that_sets_the_plane_percent": {"r²SCAN+rVV10": [-1.03], "PBEsol": [-1.04], "LDA": [-0.94]}, "mean_stress_in_the_plane_GPa": {"r²SCAN+rVV10": -3.3, "PBEsol": -3.2, "LDA": -3.6}, "energy_over_the_stress-free_cell_meV_per_formula_unit": {"r²SCAN+rVV10": 11.8, "PBEsol": 11.3, "LDA": 11.6}}, "what_explains_them_in_r²SCAN+rVV10": {"by_element": {"Sr": {"mean_bond_A": 2.752, "shortest_bond_A": 2.687, "coordination": 11.8, "largest_shift_A": 0.1, "mean_PBEsol_born_charge_along_a_b_c_e": [2.59, 2.59, 2.57]}, "Ba": {"mean_bond_A": 2.801, "shortest_bond_A": 2.747, "coordination": 11.9, "largest_shift_A": 0.07, "mean_PBEsol_born_charge_along_a_b_c_e": [2.78, 2.78, 2.76]}, "Ti": {"mean_bond_A": 1.951, "shortest_bond_A": 1.867, "coordination": 5.7, "largest_shift_A": 0.14, "mean_PBEsol_born_charge_along_a_b_c_e": [6.65, 6.65, 7.16]}, "O": {"largest_shift_A": 0.05, "mean_PBEsol_born_charge_along_a_b_c_e": [-3.11, -3.11, -3.27]}}, "framework's_bonds": {"ideal": 48, "lost": 0, "new": 0}, "valence_edge": {"over_the_mean_potential_at_the_oxygen_cores_eV": 122.17, "elements'_shares": {"O": 0.99}}, "conduction_edge": {"over_the_mean_potential_at_the_oxygen_cores_eV": 124.54, "elements'_shares": {"Ti": 0.93}}}, "changes": {"from": "perovskite SrTiO₃ with 4 Ba for Sr in 8 formula units, with its cations in a quasi-random order, as a (110) film at 0% biaxial strain", "1000 over the static permittivity normal to the film": {"r²SCAN+rVV10": 2.4, "PBEsol": 2.6, "LDA": 1.3, "methods_agree_on_the_sign": "yes"}, "1000 over the mean static permittivity": {"r²SCAN+rVV10": -5.2, "PBEsol": -4.9, "LDA": 0.4, "methods_agree_on_the_sign": "no"}, "the permittivity between fields of ±1 MV/cm normal to the film": {"r²SCAN+rVV10": 17.0, "PBEsol": 22.0, "LDA": 11.0, "methods_agree_on_the_sign": "yes"}, "the gap, in eV": {"r²SCAN+rVV10": -0.15, "PBEsol": -0.14, "LDA": -0.08, "HSE06": -0.15, "dielectric-dependent hybrid": -0.18, "methods_agree_on_the_sign": "yes"}}, "r²SCAN+rVV10_structure": {"cell_A": [[7.888, 0.069, 0.0], [0.069, 7.888, 0.0], [0.0, 0.0, 7.819]], "fractional_positions": {"Sr": "0.9960 0.9956 0.0000; 0.9956 0.9960 0.5000; 0.9955 0.4945 0.5000; 0.4945 0.9955 0.0000", "Ba": "0.9981 0.4979 0.0000; 0.4979 0.9981 0.5000; 0.4975 0.4977 0.0000; 0.4977 0.4975 0.5000", "Ti": "0.2410 0.2410 0.2500; 0.2410 0.2410 0.7500; 0.2400 0.7462 0.2505; 0.2400 0.7462 0.7495; 0.7462 0.2400 0.2495; 0.7462 0.2400 0.7505; 0.7453 0.7453 0.2500; 0.7453 0.7453 0.7500", "O": "0.2512 0.2479 0.0000; 0.0034 0.2492 0.2528; 0.2492 0.0034 0.2472; 0.2479 0.2512 0.5000; 0.0034 0.2492 0.7472; 0.2492 0.0034 0.7528; 0.2505 0.7585 0.0000; 0.0034 0.7580 0.2511; 0.2477 0.5048 0.2528; 0.2473 0.7568 0.5000; 0.0034 0.7580 0.7489; 0.2477 0.5048 0.7472; 0.7568 0.2473 0.0000; 0.5048 0.2477 0.2472; 0.7580 0.0034 0.2489; 0.7585 0.2505 0.5000; 0.5048 0.2477 0.7528; 0.7580 0.0034 0.7511; 0.7550 0.7592 0.0000; 0.5049 0.7566 0.2470; 0.7566 0.5049 0.2530; 0.7592 0.7550 0.5000; 0.5049 0.7566 0.7530; 0.7566 0.5049 0.7470"}}, "notes_on_the_results": {"doubts": ["The functionals differ more than twofold on the static permittivity normal to the film.", "The functionals end in different space groups, which adds to their differences.", "The dopants have one of several orientations to the film, the same at every strain. In the stress-free cell, PBEsol's permittivity is 101 normal to this plane, and 86.8 to 154 over the planes that are equivalent without dopants or distortions.", "In r²SCAN+rVV10, PBEsol and the LDA a field of 1 MV/cm seems to switch the cell to another polarisation or form, which may even lie slightly lower, so the permittivity between the fields includes that jump, and may not be reversible.", "In r²SCAN+rVV10, PBEsol and the LDA the cell is polar, so its permittivity may be a frozen ferroelectric's, and far from that at room temperature."]}, "run_times": ["a search with the learned potential PET-MAD, 3 runs (20 to 40 atoms): 105 to 252 s each on 16 vCPUs (AMD EPYC).", "PBEsol relaxation in VASP, 5 runs (40 atoms): 144 to 583 s each on 32 vCPUs (AMD EPYC, Intel Xeon).", "PBEsol forces on displaced atoms in VASP, 14 runs (40 atoms): 1,322 to 3,029 s each on 32 vCPUs (AMD EPYC, Intel Xeon).", "PBEsol relaxation in VASP (20 atoms): 1,332 s on 16 vCPUs (AMD EPYC).", "r²SCAN+rVV10 relaxation in VASP, 2 runs (40 atoms): 1,795 to 2,183 s each on 32 vCPUs (AMD EPYC).", "PBEsol permittivity and Born charges by perturbation theory in VASP, 3 runs (40 atoms): 1,608 to 9,517 s each on 32 vCPUs (AMD EPYC).", "r²SCAN+rVV10 forces on displaced atoms in VASP, 11 runs (40 atoms): 782 to 2,103 s each on 32 vCPUs (AMD EPYC, Intel Xeon).", "r²SCAN+rVV10 relaxation in VASP (20 atoms): 2,132 s on 16 vCPUs (Intel Xeon).", "r²SCAN+rVV10 relaxation under constant forces in VASP, 7 runs (40 atoms): 1,547 to 2,520 s each on 32 vCPUs (AMD EPYC, Intel Xeon).", "r²SCAN+rVV10 levels on a fine mesh in VASP (40 atoms): 853 s on 32 vCPUs (AMD EPYC).", "PBEsol relaxation under constant forces in VASP, 3 runs (40 atoms): 559 to 1,228 s each on 32 vCPUs (AMD EPYC, Intel Xeon).", "PBEsol levels on a fine mesh in VASP, 3 runs (40 atoms): 550 to 799 s each on 32 vCPUs (AMD EPYC, Intel Xeon).", "LDA relaxation in VASP, 2 runs (40 atoms): 396 to 1,263 s each on 32 vCPUs (AMD EPYC, Intel Xeon).", "LDA forces on displaced atoms in VASP, 3 runs (40 atoms): 384 to 1,559 s each on 32 vCPUs (AMD EPYC, Intel Xeon).", "LDA relaxation in VASP (20 atoms): 1,963 s on 16 vCPUs (AMD EPYC).", "LDA permittivity and Born charges by perturbation theory in VASP (40 atoms): 1,703 s on 32 vCPUs (AMD EPYC).", "LDA relaxation under constant forces in VASP, 2 runs (40 atoms): 393 to 677 s each on 32 vCPUs (AMD EPYC, Intel Xeon).", "LDA levels on a fine mesh in VASP (40 atoms): 698 s on 32 vCPUs (AMD EPYC).", "HSE06 single point in VASP, 2 runs (40 atoms): 904 to 1,216 s each on 32 vCPUs (AMD EPYC, Intel Xeon).", "dielectric-dependent hybrid single point in VASP (40 atoms): 628 s on 32 vCPUs (Intel Xeon)."]}